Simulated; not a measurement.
{"formula": "In7AlP8", "space_group": "F-43m", "property": "point defect", "of": {"defect": "Al vacancy"}, "method": {"name": "HSE06 supercell at one k-point, with the atoms held where r²SCAN+rVV10 left them after a search in PBEsol, and corrected for its size", "program": "VASP 6.6.1, with our DFT code for the band gap and the permittivities, and pydefect 0.10.1 for the correction", "known_error": "This sort of defect wasn't checked systematically, but donors' levels deeper than 0.1 eV were 0.3 eV from measured ones on average, and anion vacancies' 0.5 eV."}, "notes": ["Charges from +1 to −3 were calculated, in a supercell of 64 atoms whose images lie 11.7 Å apart. There, at one mean-value k-point, away from Γ, VASP relaxed 24 defect structures with PBEsol, and then, with r²SCAN+rVV10, the best at each charge that the defect held. A relaxation stops, often at its first step in the second functional, once it is predicted to gain under 4 meV more in the first or 8 meV in the second, and that gain is counted. One that runs out of steps may have up to 50 meV left. The size correction (after Kumagai and Oba) uses a static permittivity of 12.0.", "At a charge of −1 or above, the vacancy's holes can bond the anions around it in many ways. So further starting structures brought those anions together, or moved one towards the empty site. The most promising new structures, if any, were also relaxed in r²SCAN+rVV10, and count where it finds them clearly lower. A still lower one isn't ruled out.", "The remaining notes are on the crystal's structure and ground state.", "The gap in r²SCAN+rVV10 is typically 20 to 30% too narrow, by our tests."], "caution": "Some of these results are doubtful; see the notes after them.", "structure": {"cell": {"a": 11.663}, "sites": [["In", "4a", 0, 0, 0], ["In", "24g", 0.0006, 0.25, 0.25], ["Al", "4b", 0.5, 0.5, 0.5], ["P", "16e", 0.3806, 0.3806, 0.3806], ["P", "16e", 0.875, 0.875, 0.875]], "relaxed_in": "r²SCAN+rVV10", "starting_structure": "an ordered model of a disordered alloy, made by putting other elements into a structure from the Materials Project or the Crystallography Open Database and relaxing it with the learned potential PET-OMat"}, "values": {"host_band_gap_eV": 1.7, "stable_charges": [1, -3], "further_charges_may_be_stable": true, "transition_levels": [{"charges": "+1/-3", "above_valence_band_eV": 1.16, "below_conduction_band_eV": 0.54}]}, "ground_state": {"method": "r²SCAN+rVV10", "program": "our DFT code", "energy_above_hull_meV_per_atom": 9, "magnetic_order": "none"}, "notes_on_the_results": {"notes": ["VASP then ran HSE06 on five of the defect's structures and on the perfect cell, with the atoms held. Those are the states that were stable in r²SCAN or might become so, and the hybrid hasn't tested any other charge. The valence-band top is the perfect cell's highest level, moved by r²SCAN's step from its k-point to the true top, and the gap of 1.7 eV is HSE06's by our DFT code.", "A hybrid can put a charge's structures and spins in another order than r²SCAN+rVV10 does, and tends to favour bonds between anions. So any other one that r²SCAN+rVV10 had relaxed was to be repeated too, if by r²SCAN+rVV10's differences of energy it would come within 0.2 eV of being stable in HSE06, or within 0.8 eV where it has more such bonds than r²SCAN+rVV10's choice. That added one run, at a charge of −1, but that changes none of the stable states.", "As the Fermi level rises through the gap, the defect's charge goes from +1 to −3. (+1/−3) lies 1.16 eV above the valence-band top and 0.54 eV below the conduction-band bottom. It takes more than one electron at once (negative U), and there the charge 0 lies 0.34 eV higher, −1 lies 0.43 eV higher and −2 lies 0.23 eV higher.", "At a charge of −3, its 4 nearest P (at first 2.41 Å away) move about 0.15 Å inwards. At a charge of +1, one P atom nearby moves 2.5 Å, into the empty site, and then has 3 P at 2.28 Å.", "No charge more positive than +1 was calculated, though one was stable low in the gap for most such vacancies that we took further, so a level may be missing. At a charge of +1 it has in effect become P on Al's site beside a vacancy of P. No barrier to that change was calculated, so a plain vacancy may persist, with other levels. Only the nearest neighbours are listed, so longer bonds may be left out."]}, "run_times": {"this_property": ["Our DFT code, r²SCAN single point, 2 runs (16 atoms): 6 s (3×3×3 k-mesh) and 10 s (5×5×5 k-mesh) on 4 vCPUs (AMD EPYC).", "Our DFT code, r²SCAN single point with band energies, 3 runs (16 atoms): from 11 s (3×3×3 k-mesh, bands at 2 k-points) to 17 s (4×4×4 k-mesh, bands at 4 k-points) on 4 vCPUs (AMD EPYC), summing to 42 s.", "Our DFT code, HSE06 single point (16 atoms, 4×4×4 k-mesh): 47 s on 16 vCPUs (AMD EPYC).", "Our DFT code, r²SCAN DFPT Γ-point phonons, permittivity and Born charges with their ground state (16 atoms, 4×4×4 k-mesh, further k-points of its own for the field's response): 74 s on 16 vCPUs (AMD EPYC).", "pydefect, finite-size charge corrections, 29 runs: 2 to 3 s each on 4 vCPUs, summing to 63 s.", "Its runs, timed or not, include those on the perfect crystal, and the semilocal search for the defect's structures."]}}